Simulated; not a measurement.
{"formula": "BiVO4", "space_group": "I4_1/amd", "property": "the elastic constants, and the bulk, shear and Young's moduli, in a hybrid", "method": {"name": "small strains in a hybrid, starting from the crystal as relaxed in r²SCANh", "program": "dft", "run_in": "r²SCANh", "as_run": ["The DFT code strained the relaxed crystal in r²SCANh. Its stresses are corrected for a coarse k-mesh by runs of r²SCAN."], "by_quantity": ["bulk modulus: r²SCANh, Hill's mean"], "in_general": "The crystal is strained slightly along each independent direction, in the hybrid that relaxed it and its own magnetic order. Each cell's atoms are relaxed on a coarse k-mesh, and r²SCAN's change of stress on a fine one corrects for that, except in a magnetic or correlated insulator, or where a strain nearly closes r²SCAN's gap. The moduli are Hill's means at 0 K. The DFT code relaxes the crystal and each strained cell's atoms, and gives the stresses. Our own scripts combine them and fit the constants."}, "notes": ["The DFT code strained the relaxed crystal in r²SCANh. Its stresses are corrected for a coarse k-mesh by runs of r²SCAN."], "caution": "Some of these results are doubtful; see the notes after them.", "values": {"bulk_modulus_in_GPa": 128, "shear_modulus_in_GPa": 39, "Young's_modulus_in_GPa": 106}, "structure": {"origin_choice": 2, "cell": {"a": 7.285, "c": 6.423}, "sites": [["Bi", "4a", 0, 0.75, 0.125], ["V", "4b", 0, 0.25, 0.375], ["O", "16h", 0, 0.0693, 0.2062]], "relaxed_in": "r²SCANh", "starting_structure": "a measured one from the Crystallography Open Database"}, "notes_on_the_results": {"notes": ["Elastic constants in GPa (atoms relaxed under strains of about 1%, x along a and y in the plane of a and b): C₁₁ = 210, C₁₂ = 48.8, C₁₃ = 93.8, C₃₃ = 298, C₄₄ = 39.4, C₆₆ = 9.8.", "A polycrystal, by Hill's mean: bulk modulus 128 GPa, shear modulus 38.9 GPa, Young's modulus 106 GPa, Poisson's ratio 0.36. The crystal is so anisotropic that the mean is only a rough guide, since Reuss's and Voigt's bounds put the shear modulus between 27.9 and 49.8 GPa.", "Held at r²SCANh's lattice and not its own, and with its atoms relaxed, r²SCAN gives a bulk modulus of 130 GPa and a shear modulus of 38.0 GPa."]}, "run_times": {"this_calculation": ["r²SCAN relaxation in a fixed cell for the elastic constants (12 atoms, 5×5×5 k-mesh, 4 steps): 11 s on 4 vCPUs (AMD EPYC).", "r²SCAN relaxation in a fixed cell for the elastic constants, 4 runs (12 atoms, 5×5×5 k-mesh): from 12 s (3 steps) to 20 s (7 steps) on 16 vCPUs (AMD EPYC), summing to 59 s.", "r²SCANh relaxation in a fixed cell for the elastic constants, 4 runs (12 atoms, 3×3×3 k-mesh): from 10 s (1 step) to 34 s (5 steps) on 16 vCPUs, summing to 91 s.", "r²SCAN single point for the elastic constants, 8 runs (12 atoms): from 5 s (3×3×3 k-mesh) to 13 s (5×5×5 k-mesh) on 4 vCPUs, summing to 67 s.", "Together these used 45 vCPU-minutes."]}}